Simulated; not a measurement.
{"formula": "NaBO2", "space_group": "R-3c", "property": "Bader charges", "method": {"name": "r²SCAN, with Bader's analysis of the density", "program": "our DFT code", "known_error": "In our tests on over 100 crystals, our DFT code's and VASP's mean charges of an element differed by 0.01 e in the median, and by about 0.3 e at most, in perchlorates, where our DFT code's match a calculation with all the electrons."}, "notes": ["A Bader charge is not an oxidation state: in a salt it's usually smaller, and in an alloy it also counts how the atoms share the space.", "Our own script averages the atoms' charges, and gives any maximum of the density on a bond between two like atoms of a non-metal or metalloid to those atoms.", "The remaining notes are on the crystal's structure and ground state.", "The gap in r²SCAN is typically 20 to 30% too narrow, by our tests."], "structure": {"cell": {"a": 11.861, "c": 6.346}, "sites": [["Na", "18e", 0.4376, 0, 0.25], ["B", "18e", 0.1213, 0, 0.25], ["O", "18e", 0.2315, 0, 0.25], ["O", "18e", 0.8834, 0, 0.25]], "relaxed_in": "r²SCAN", "starting_structure": "a calculated one from the Materials Project"}, "values": {"mean_charges_e": {"Na": 0.89, "B": 2.4, "O": -1.65}, "mean_basin_volumes_Å3": {"Na": 8.3, "B": 1.6, "O": 16.5}}, "ground_state": {"method": "r²SCAN", "program": "our DFT code", "energy_above_hull_meV_per_atom": 0, "magnetic_order": "none"}, "run_times": {"this_property": ["Our DFT code, r²SCAN single point with Bader charges (24 atoms, 175 k-points): 33 s on 4 vCPUs (AMD EPYC)."]}}